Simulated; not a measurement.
{"formula": "Dy3Ga5", "space_group": "Pnma", "property": "electric field gradients and quadrupole couplings", "method": {"name": "r²SCAN", "program": "our DFT code", "known_error": "In our tests on 74 crystals, 83 quadrupole couplings of various elements lay typically 10% from the measured ones, and within 25% four times in five, though small ones can be far off."}, "notes": ["The gradients are for atoms at rest. Vzz is the tensor's principal value of largest size. A coupling is the size of eQVzz/h, for the isotope's tabulated quadrupole moment Q (Stone, IAEA, INDC(NDS)-0833, 2021). A site's number counts its element's sites in the structure's order.", "In our tests on five metals of lanthanides with 4f in the core, each relaxed in both codes, our DFT code's and VASP's gradients at atoms other than the lanthanide and Pt differed by up to a quarter, and small ones and their asymmetries by more.", "Any hyperfine field from the 4f moments of Dy is left out.", "The remaining notes are on the crystal's structure and ground state.", "Dy is calculated as trivalent, with its 4f electrons held in the core, so their moment and levels are left out. Its PAW file is pslibrary's, regenerated with an added f projector that was set by agreement with VASP."], "caution": "Some of these results are doubtful; see the notes after them.", "structure": {"cell": {"a": 11.382, "b": 9.594, "c": 6.101}, "sites": [["Dy", "4c", 0.0775, 0.25, 0.1505], ["Dy", "8d", 0.1487, 0.5115, 0.6107], ["Ga", "4c", 0.005, 0.25, 0.6297], ["Ga", "4c", 0.2526, 0.25, 0.8199], ["Ga", "4c", 0.3026, 0.25, 0.4043], ["Ga", "8d", 0.0893, 0.5545, 0.1278]], "relaxed_in": "r²SCAN", "starting_structure": "a calculated one from the Materials Project"}, "values": {"sites": {"Dy1": {"Vzz_1e21_V_per_m2": null}, "Dy2": {"Vzz_1e21_V_per_m2": null}, "Ga1": {"Vzz_1e21_V_per_m2": 7.8, "asymmetry": 0.42, "Vzz_axis": "along a (towards a neighbouring Ga)", "isotope": "69Ga", "quadrupole_coupling_size_MHz": 32.2, "highest_NQR_line_MHz": 16.6}, "Ga2": {"Vzz_1e21_V_per_m2": 5.37, "asymmetry": 0.58, "Vzz_axis": "at 83° to its shortest bond (to Ga)", "isotope": "69Ga", "quadrupole_coupling_size_MHz": 22.2, "highest_NQR_line_MHz": 11.7}, "Ga3": {"Vzz_1e21_V_per_m2": 1.73, "asymmetry": 0.1, "Vzz_axis": "at 45° to its shortest bond (to Ga)", "isotope": "69Ga", "quadrupole_coupling_size_MHz": 7.13, "highest_NQR_line_MHz": 3.57}, "Ga4": {"Vzz_1e21_V_per_m2": 4.2, "asymmetry": 0.66, "Vzz_axis": "towards a neighbouring Ga", "isotope": "69Ga", "quadrupole_coupling_size_MHz": 17.4, "highest_NQR_line_MHz": 9.29}}}, "ground_state": {"method": "r²SCAN", "program": "our DFT code", "energy_above_hull_meV_per_atom": 19, "magnetic_order_without_4f_moments": "none"}, "notes_on_the_results": {"notes": ["In 10²¹ V/m², Vzz comes out as +3.81 (asymmetry 0.57) at Dy1 and +3.35 (asymmetry 0.99) at Dy2. That isn't given as a value, since the 4f electrons are frozen as a round shell, which leaves out their own gradient.", "By Löwdin's projections, Ga1's p orbital along the axis of Vzz holds 0.62 electrons, and the two across it 0.81 each on average; Ga2's p orbital along the axis of Vzz holds 0.64 electrons, and the two across it 0.75 each on average; Ga4's p orbital along the axis of Vzz holds 0.68 electrons, and the two across it 0.80 each on average. These counts move charge from anions to cations, so they compare only between sites with like neighbours, and to about 0.03 electron. In our tests an imbalance of under 0.2 electron followed the gradient poorly.", "Where the asymmetry is near 1, Vzz's sign and axis say little.", "The remaining notes are on the crystal's structure and ground state.", "An estimate puts this formula's other structure higher. It rests on a stored DFT result in VASP's r²SCAN, shifted by a fit to the scale of our DFT code's r²SCAN. Only the shift depends on a structure that a learned potential relaxed."]}, "run_times": {"this_property": ["Our DFT code, r²SCAN single point with electric field gradients, 2 runs (32 atoms): 30 s (90 k-points) and 33 s (144 k-points) on 16 vCPUs.", "Our DFT code, r²SCAN single point (32 atoms, 144 k-points): 53 s on 16 vCPUs (AMD EPYC).", "Together these used 31 vCPU-minutes."]}}